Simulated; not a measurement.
{"formula": "Sr3US6", "space_group": "R-3c", "property": "electric field gradients and quadrupole couplings", "method": {"name": "r²SCAN+rVV10", "program": "dft", "known_error": "In our tests on 74 crystals, 83 quadrupole couplings of various elements lay typically 10% from the measured ones, and within 25% four times in five, though small ones can be far off."}, "notes": ["The gradients are for atoms at rest. Vzz is the tensor's principal value of largest size. A coupling is the size of eQVzz/h, for the isotope's tabulated quadrupole moment Q (Stone, IAEA, INDC(NDS)-0833, 2021). The gradients are calculated with harder PAW data than usual, which can change the gradients at elements other than U by about a tenth.", "Spin–orbit coupling is left out, which can move the gradients at and beside U. In our tests it moved some heavy elements' by next to nothing, and Bi's in Bi₂Se₃ by over half.", "The remaining notes are on the crystal's structure and ground state.", "With spin–orbit coupling a gap in r²SCAN+rVV10 is usually too narrow, so it needn't be nearer the real one than the gap without."], "caution": "The crystal's structure or ground state is in some doubt; see the notes after the results.", "values": {"sites": {"Sr": {"Vzz_1e21_V_per_m2": -4.28, "asymmetry": 0.23, "isotope": "87Sr", "quadrupole_coupling_size_MHz": 31.6, "highest_NQR_line_MHz": 5.24}, "U": {"Vzz_1e21_V_per_m2": 0.84, "asymmetry": 0.0, "Vzz_axis": "along c"}, "S": {"Vzz_1e21_V_per_m2": 1.24, "asymmetry": 0.36, "isotope": "33S", "quadrupole_coupling_size_MHz": 2.08, "highest_NQR_line_MHz": 1.06}}}, "structure": {"cell": {"a": 11.618, "c": 13.832}, "sites": [["Sr", "18e", 0.3712, 0, 0.25], ["U", "6b", 0, 0, 0], ["S", "36f", 0.0297, 0.1929, 0.3954]], "relaxed_in": "r²SCAN+rVV10", "starting_structure": "a calculated one from the Alexandria database"}, "ground_state": {"method": "r²SCAN+rVV10", "program": "dft", "energy_above_hull_meV_per_atom": 44, "magnetic_order": "none"}, "notes_on_the_results": {"notes": ["The remaining notes are on the crystal's structure and ground state.", "At its size, the gap in r²SCAN+rVV10 is typically 20 to 40% too narrow, by our tests, and can be under half the real one."]}, "run_times": {"this_property": ["r²SCAN+rVV10 single point with electric field gradients (20 atoms, 108 k-points, 800 eV cutoff): 34 s on 16 vCPUs (AMD EPYC)."]}}